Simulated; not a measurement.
{"formula": "LuMg2", "space_group": "P6_3/mmc", "property": "Bader charges", "method": {"name": "r²SCAN, with Bader's analysis of the density", "program": "our DFT code", "known_error": "In our tests on over 100 crystals, our DFT code's and VASP's mean charges of an element differed by 0.01 e in the median, and by about 0.3 e at most, in perchlorates, where our DFT code's match a calculation with all the electrons."}, "notes": ["A Bader charge is not an oxidation state: in a salt it's usually smaller, and in an alloy it also counts how the atoms share the space.", "Our own script averages the atoms' charges, and gives any maximum of the density on a bond between two like atoms of a non-metal or metalloid to those atoms.", "Electrons between the atoms, as in an electride, count as an atom's unless the density has a maximum there."], "caution": "Some of these results are doubtful; see the notes after them.", "structure": {"cell": {"a": 5.947, "c": 9.685}, "sites": [["Lu", "4f", "1/3", "2/3", 0.0628], ["Mg", "2a", 0, 0, 0], ["Mg", "6h", 0.829, 0.658, 0.25]], "relaxed_in": "r²SCAN", "starting_structure": "a calculated one from the Open Quantum Materials Database"}, "values": {"mean_charges_e": {"Lu": 0.8, "Mg": null}, "mean_basin_volumes_Å3": {"Lu": 25.5, "Mg": 18.0}, "electrons_outside_the_atoms_per_formula_unit": null}, "ground_state": {"method": "r²SCAN", "program": "our DFT code", "energy_above_hull_meV_per_atom": 0, "magnetic_order": "none"}, "notes_on_the_results": {"notes": ["The density has maxima away from the nuclei, whose 1.37 electrons per formula unit belong to no atom.", "Some are so faint that a small change of the density could remove them. Mg has +0.29 e with them and about −0.40 without, so its charge is not settled.", "The basins leave out 17% of the cell, where the density is under 0.001 electrons per bohr³ or belongs to no atom."]}, "run_times": {"this_property": ["Our DFT code, r²SCAN single point with Bader charges (12 atoms, 405 k-points): 2.3 min on 4 vCPUs (AMD EPYC)."]}}